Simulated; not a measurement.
{"material": "amorphous Si₃N₄", "defect": "C in place of Si", "method": "These results are calculated by density functional theory, in the hybrid HSE06 unless a key names another functional. The film is modelled by 6 periodic cells, with no surface, which were chosen from 32 for a low energy, a wide gap and few dangling bonds. First learned NEP potentials quenched them from the melt at about 20 K/ps and a chosen density, with springs against gas molecules, and the learned PET-MAD-S 1.6 annealed those. r²SCAN then aged each by keeping whichever of over 100 local disturbances lowered it, and r²SCAN+rVV10 relaxed it to zero stress. Plain r²SCAN then relaxed its atoms once more. Each site is a random Si atom of a cell. The film only relaxes about the defect, and isn't melted or annealed with it, so an impurity that was there during growth may be bonded otherwise. Our plane-wave PAW DFT code relaxed each charge at fixed volume and spin, first in r²SCAN (500 eV) from distorted starts and from the neighbouring charges' structures, and then in HSE06 (450 eV) from the best of those, at Γ. Spin–orbit coupling and zero-point motion are left out. Charged cells have Kumagai and Oba's correction, and vertical levels that of Gake et al., both in our own code, with the film's dielectric constants from perturbation theory in r²SCAN, at Γ in one to three of its cells.", "known_error": "In our tests, mostly on vacancies, H and main-group guests in oxides and nitrides, a site's thermodynamic level in HSE06 moved by 0.05 eV in VASP at the same structures (root mean square), by 0.2 in a cell four times as large, and by 0.2 with 60% more starts, which moved a mean of six sites by 0.1. Most hardly moved, and a few by 1 eV or more. Those starts moved HSE06's vertical levels by 0.4 eV, and formation energies in both HSE06 and r²SCAN by 0.2, apart from two sites in Si₃N₄. Where we compared them, HSE06's gaps of such cells lay from about 1.5 eV under measured ones (SiO₂ and AlN) to about 1 over (Nb₂O₅), so whether a level near an edge is in a real film's gap isn't settled.", "check_against_measurements": "We found no measured level of an identified defect in an amorphous nitride. In HSE06, eleven vertical levels in amorphous oxides were 0.9 eV from measured absorption, photoemission and detrapping energies (root mean square), which misses our bar of 0.6, though an absorption also has the attraction that these leave out. The error in a change was 1.2 eV, against 2.1 for predicting none. HSE06's thermodynamic levels in two silicate glasses failed against redox potentials in melts: under 80% of pairs were in order, and changes were worse than predicting none. A melt compensates each charge and these cells don't, and the errors follow the defect's charge, by about 1 eV for each unit.", "definitions": "A level is the Fermi level at which two relaxed charges are equal in energy, whatever barrier lies between them. A vertical level keeps the atoms of its first charge, and has no attraction between electron and hole. Each method's edges are its own highest filled and lowest empty levels of the same cell with nothing added. They can be tail states, and they and the film's own traps can lie on the miscoordinated atoms that a fast quench leaves. U is the level at which a charge gains an electron less that at which it loses one. It is given only at sites where every carrier is on or beside the defect, and the spin on the C changes in both steps with no bond between anions made or broken, so its mean needn't be the difference of the mean levels. A carrier counts as spread if under about half of it lies in a sphere of 15 atoms' volume. So small a cell can't hold a shallow, hydrogen-like state. A state with no unpaired electron is spin-restricted. Each method has its own state of each charge, which is the lowest that it found, except that one with a spread carrier has to be 0.7 eV lower to count, and one with a carrier trapped elsewhere 0.5 eV. Charges that weren't tried can be lower, as the film itself can trap further carriers. A bond is any contact within 0.45 Å of the covalent radii's sum that no third atom bridges at over 80°. Formation energies have the Fermi level at the method's own valence edge, and exchange atoms with graphite and Si. They leave out what the glass itself gained, where undoing the defect shows a gain. If the C held all the change, its formal valence would be the charge plus 4. An atom's spin or share is that in its Voronoi cell.", "charges_tried": ["+1", "0", "−1", "−2"], "site": "3 of 6", "place_angstrom": [6.99, 4.6, 3.44], "bonds_of_the_Si_that_was_there_in_r2scan": "N at 1.66, N at 1.66, N at 1.68, N at 1.72 Å", "the_host_cells_atoms_by_number_of_bonds_in_r2scan": {"N": {"2": 2, "3": 58, "4": 4}, "Si": {"4": 46, "5": 2}}, "structure_before_relaxing_made_from_the_r2scan_host": {"lattice_angstrom": [[10.363, -0.041, -0.136], [-0.044, 10.863, -0.003], [-0.137, -0.004, 10.615]], "positions_angstrom": {"N1": [3.04, 2.51, 8.43], "N2": [-0.09, 9.05, 1.24], "N3": [1.96, 9.87, 6.26], "N4": [-0.07, 11.38, 4.75], "N5": [0.28, 3.41, 8.57], "N6": [6.81, 1.57, 6.49], "N7": [0.49, 6.35, 8.91], "N8": [5.92, 7.85, 3.99], "N9": [4.31, 0.57, 6.84], "N10": [3.05, 3.86, 4.14], "N11": [4.93, 1.54, 4.39], "N12": [10.06, 4.34, 0.41], "N13": [9.51, 6.53, 1.94], "N14": [2.11, 1.58, 4.83], "N15": [7.26, 5.48, 0.38], "N16": [8.99, 7.84, 4.51], "N17": [4.69, 0.67, 9.92], "N18": [4.78, 9.0, 10.05], "N19": [0.64, 0.8, 7.42], "N20": [9.69, 5.72, 6.24], "N21": [2.15, 7.24, 5.91], "N22": [6.83, 2.34, 9.8], "N23": [4.6, 6.34, 0.4], "N24": [0.63, 3.12, 2.92], "N25": [9.13, 1.8, 0.97], "N26": [2.05, 4.66, 6.71], "N27": [8.69, 7.51, 9.84], "N28": [7.23, 5.23, 6.66], "N29": [8.1, 3.93, 2.38], "N30": [4.66, 8.51, 6.81], "N31": [4.69, 3.41, 6.43], "N32": [3.4, 6.92, 8.5], "N33": [0.88, 5.75, 4.14], "N34": [4.54, 5.79, 5.53], "N35": [4.69, 3.61, 0.44], "N36": [1.81, 2.39, 0.62], "N37": [10.05, 8.76, 7.19], "N38": [7.55, 8.2, 1.79], "N39": [2.55, 10.18, 0.77], "N40": [6.65, 3.65, 4.76], "N41": [8.69, -0.62, 2.88], "N42": [6.31, 1.79, 1.8], "N43": [3.6, 1.41, 2.37], "N44": [8.1, 1.71, 3.92], "N45": [7.56, 7.81, 6.54], "N46": [8.73, 0.95, 8.56], "N47": [0.87, 8.62, 3.64], "N48": [9.04, 2.95, 6.47], "N49": [3.75, 7.38, 2.89], "N50": [0.96, 0.48, 2.42], "N51": [7.62, 5.99, 4.08], "N52": [3.59, 9.48, 4.52], "N53": [2.67, 10.45, 8.66], "N54": [5.63, 10.14, 2.57], "N55": [8.56, 5.0, 8.76], "N56": [6.17, 7.05, 8.76], "N57": [2.23, 7.42, 0.35], "N58": [7.39, 10.55, 0.2], "N59": [5.56, 5.2, 2.7], "N60": [2.22, 4.71, 9.71], "N61": [8.18, 10.38, 5.86], "N62": [0.71, 9.08, 9.41], "N63": [2.53, 4.99, 1.76], "N64": [6.62, 9.94, 8.14], "Si65": [9.86, 1.98, 7.73], "Si66": [3.51, 10.14, 10.1], "Si67": [7.54, 6.21, 9.46], "Si68": [3.42, 2.16, 3.93], "Si69": [7.61, 0.29, 7.33], "Si70": [-0.07, 7.1, 3.56], "Si71": [3.61, 1.02, 8.36], "Si72": [1.25, 0.56, 5.87], "Si73": [4.93, 6.43, 3.76], "Si74": [6.28, 8.32, 7.52], "Si75": [5.98, 10.22, 9.72], "Si76": [1.0, 5.84, 5.91], "Si77": [5.22, 0.94, 2.8], "Si78": [3.81, 9.92, 6.21], "Si79": [7.52, 7.58, 3.44], "Si80": [2.05, 8.69, 4.9], "Si81": [8.7, 0.21, 4.36], "Si82": [7.75, 2.52, 5.39], "Si83": [1.98, 3.71, 8.28], "Si84": [2.07, 6.41, 9.5], "Si85": [8.74, 4.54, 7.14], "Si86": [10.15, 4.77, 9.37], "Si87": [2.92, 3.82, 0.46], "Si88": [9.01, 7.86, 0.9], "Si89": [2.27, 0.89, 1.43], "Si90": [0.0, 9.91, 2.71], "Si91": [5.61, 5.08, 0.93], "Si92": [0.8, 1.6, 3.7], "Si93": [5.21, 1.77, 6.05], "Si94": [1.71, 4.5, 3.22], "Si95": [7.26, 9.9, 1.81], "Si96": [1.07, 9.98, 7.97], "Si97": [3.63, 7.11, 6.8], "Si98": [0.2, 2.86, 1.2], "Si99": [5.88, 4.57, 6.0], "Si100": [3.42, 4.32, 5.73], "Si101": [7.94, 2.22, 2.23], "Si102": [5.66, 2.2, 0.15], "Si103": [3.22, 6.58, 1.46], "Si104": [8.75, 5.05, 1.27], "Si105": [8.83, 8.81, 6.04], "Si106": [4.71, 7.31, 9.63], "Si107": [1.38, 8.93, 0.37], "Si108": [10.0, 7.84, 8.69], "Si109": [8.15, 6.4, 5.68], "Si110": [8.03, 1.26, 10.16], "Si111": [4.7, 8.87, 3.36], "C112": [6.99, 4.6, 3.44]}}, "gap_in_hse06_ev": 4.19, "gap_in_r2scan_ev": 3.3, "levels": [{"charges": "+1/0", "above_valence_edge_in_hse06_ev": 0.56, "below_conduction_edge_in_hse06_ev": 3.63, "above_valence_edge_in_r2scan_ev": 0.01, "notes_on_hse06": ["Here a carrier lies mainly on the film's atoms beyond the defect's first neighbours at charge +1, in a trap that the film has anyway or that the defect made."]}, {"charges": "0/−1", "above_valence_edge_in_hse06_ev": 3.46, "below_conduction_edge_in_hse06_ev": 0.73, "above_valence_edge_in_r2scan_ev": 2.77, "notes_on_hse06": ["Here the spin changes on the atoms beside the C, and hardly on the C itself."]}, {"charges": "−1/−2", "above_valence_edge_in_hse06_ev": 2.49, "below_conduction_edge_in_hse06_ev": 1.69, "above_valence_edge_in_r2scan_ev": 1.95, "notes_on_hse06": ["Here the spin changes on the atoms beside the C, and hardly on the C itself."]}, {"charges": "0/−2", "above_valence_edge_in_hse06_ev": 2.98, "below_conduction_edge_in_hse06_ev": 1.21, "above_valence_edge_in_r2scan_ev": 2.36}], "vertical_levels": [{"from_charge": "−1", "to_charge": "0", "above_valence_edge_in_hse06_ev": 1.27, "below_conduction_edge_in_hse06_ev": 2.92}, {"from_charge": "−1", "to_charge": "−2", "above_valence_edge_in_hse06_ev": 4.02, "below_conduction_edge_in_hse06_ev": 0.17}], "states_in_hse06": [{"charge": "+1", "unpaired_electrons": 1, "carriers": "some trapped elsewhere in the film", "lowest_of_the_charges_tried_at_fermi_levels": "below 0.56 eV", "formation_energy_in_r2scan_ev": 3.29, "correction_included_in_hse06_ev": 0.13, "bonds_of_the_added_C": "N at 1.43, N at 1.44, N at 1.47, N at 1.52 Å", "atoms_with_most_spin": [{"atom": "N22", "spin": 0.8, "from_the_added_atom_angstrom": 4.7, "bonds": "Si at 1.71, Si at 1.73 Å"}], "other_minima": [{"uncorrected_energy_over_this_in_hse06_ev": 0.43, "unpaired_electrons": 1}], "unpaired_electrons_tried_in_either_method": [1], "starts": {"HSE06": 3, "r²SCAN": 9}, "largest_force_ev_per_angstrom": 0.021, "relaxed_positions_of_atoms_that_moved_over_0.15_angstrom": {"N22": [6.88, 2.42, 9.96], "N29": [7.93, 4.03, 2.5], "N40": [6.69, 3.8, 4.55], "N51": [7.66, 5.86, 3.98], "N59": [5.77, 5.17, 2.79]}}, {"charge": "0", "unpaired_electrons": 0, "lowest_of_the_charges_tried_at_fermi_levels": "above 0.56 eV and below 2.98 eV", "formation_energy_in_r2scan_ev": 3.3, "bonds_of_the_added_C": "N at 1.43, N at 1.44, N at 1.47, N at 1.52 Å", "unpaired_electrons_tried_in_either_method": [0], "starts": {"HSE06": 1, "r²SCAN": 9}, "largest_force_ev_per_angstrom": 0.015, "relaxed_positions_of_atoms_that_moved_over_0.15_angstrom": {"N29": [7.94, 4.03, 2.5], "N40": [6.7, 3.8, 4.55], "N51": [7.67, 5.86, 3.98], "N59": [5.78, 5.18, 2.79]}}, {"charge": "−1", "unpaired_electrons": 1, "carriers": "on or beside the defect", "formation_energy_in_r2scan_ev": 6.06, "correction_included_in_hse06_ev": 0.3, "bonds_of_the_added_C": "N at 1.44, N at 1.44, N at 1.46, N at 1.51 Å", "atoms_with_most_spin": [{"atom": "Si73", "spin": 0.34, "from_the_added_atom_angstrom": 2.6, "bonds": "N at 1.74, N at 1.76, N at 1.78 Å"}, {"atom": "N34", "spin": 0.21, "from_the_added_atom_angstrom": 4.0, "bonds": "Si at 1.74, Si at 1.76, Si at 1.83 Å"}, {"atom": "Si99", "spin": 0.12, "from_the_added_atom_angstrom": 2.7, "bonds": "N at 1.68, N at 1.76, N at 1.80, N at 1.83 Å"}], "other_minima": [{"uncorrected_energy_over_this_in_hse06_ev": -0.39, "unpaired_electrons": 1, "carriers": "some trapped elsewhere in the film"}], "unpaired_electrons_tried_in_either_method": [1], "starts": {"HSE06": 2, "r²SCAN": 14}, "largest_force_ev_per_angstrom": 0.054, "relaxed_positions_of_atoms_that_moved_over_0.15_angstrom": {"N29": [8.02, 4.01, 2.48], "N34": [4.36, 5.79, 6.03], "N40": [6.71, 3.81, 4.51], "N49": [3.88, 7.27, 2.92], "N51": [7.71, 5.85, 3.93], "N59": [5.89, 5.14, 2.65], "Si73": [5.15, 6.3, 3.71], "Si99": [5.81, 4.69, 5.79]}}, {"charge": "−2", "unpaired_electrons": 0, "carriers": "on or beside the defect", "lowest_of_the_charges_tried_at_fermi_levels": "above 2.98 eV", "formation_energy_in_r2scan_ev": 8.01, "correction_included_in_hse06_ev": 1.02, "bonds_of_the_added_C": "N at 1.43, N at 1.45, N at 1.46, N at 1.51 Å", "shortest_new_or_shortened_unbridged_contacts_between_the_films_cations": ["Si73–Si99 at 2.40 Å"], "unpaired_electrons_tried_in_either_method": [0, 2], "starts": {"HSE06": 1, "r²SCAN": 33}, "largest_force_ev_per_angstrom": 0.028, "relaxed_positions_of_atoms_that_moved_over_0.15_angstrom": {"N21": [2.04, 7.24, 6.03], "N26": [1.83, 4.53, 6.75], "N28": [7.17, 5.22, 6.49], "N31": [4.76, 3.37, 6.21], "N32": [3.29, 7.1, 8.7], "N34": [4.27, 5.69, 6.41], "N40": [6.75, 3.8, 4.48], "N49": [3.9, 7.22, 2.98], "N51": [7.75, 5.85, 3.89], "N57": [2.21, 7.38, 0.51], "N59": [5.93, 5.13, 2.62], "Si73": [5.21, 6.22, 3.78], "Si79": [7.57, 7.48, 3.32], "Si82": [7.74, 2.65, 5.29], "Si97": [3.55, 7.07, 6.98], "Si99": [5.72, 4.81, 5.66], "Si100": [3.36, 4.3, 5.99], "Si111": [4.76, 8.74, 3.42], "C112": [7.13, 4.64, 3.39]}}]}